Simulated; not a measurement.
{"formula": "TiRuP", "space_group": "P-62m", "property": "optical response and colour of a metal", "method": {"name": "r²SCAN", "program": "dft", "known_error": "In our tests on 21 metals, its reflectance near 633 nm missed the measured one by 4 percentage points in the median, but by 19 to 28 in copper, TiN and AuAl₂, and in an earlier test by 38 in VN."}, "notes": ["The spectrum is that of independent particles, without local fields or spin–orbit coupling. The free electrons' damping isn't calculated, but taken as 0.1 eV. The transitions between bands are smeared by 0.1 eV, and their lifetimes, which would smooth peaks and dips, are left out.", "A reflectance is a flat surface's at normal incidence, and the colour is that of its mirror reflection in daylight. They and ε are means over polarisations. The film is free-standing and has that mean ε, and the sunlight is AM1.5G. The sphere is far smaller than the wavelength, and a value for a range is a mean over photon energy.", "The lowest plasmon is taken as the first energy at which ε₁ rises through zero with an ε₂ under 2, or under 5 if that zero is sharp. The strongest peak of energy loss can lie far higher. Over 8 eV ε₁ often grazes zero, so the plasmon can be many eV wide, and another zero could have counted. Its energy hasn't been tested against measurement.", "The remaining notes are on the crystal's structure and ground state.", "A real form can lie above another if it is made at high pressure or temperature. DFT can also misrank two forms, as r²SCAN puts rutile above anatase, and hcp Co above bcc."], "caution": "The crystal's structure or ground state is in some doubt; see the notes after the results.", "values": {"unscreened_plasma_energy_of_free_electrons_eV": 2.67, "least_unscreened_plasma_energy_over_polarisations_eV": 1.93, "polarisation_of_plasmon_and_onset": "along c", "lowest_plasmon_eV": 22.39, "interband_onset_eV": null, "reflectance_percent": {"450 nm": 52, "550 nm": 54, "633 nm": 54, "650 nm": 54}, "permittivity_at_633_nm": {"ε1": 10, "ε2": 27}, "interband_ε2": {"0.5 eV": 58, "0.75 eV": 37, "1 eV": 26, "1.25 eV": 26, "1.5 eV": 25, "2 eV": 26, "3 eV": 19, "5 eV": 8.8}, "colour_CIELAB": {"L*": 78, "a*": -1, "b*": 1, "C*": 2}, "sunlight_absorbed_by_an_opaque_piece_percent": 45, "daylight_through_a_10_nm_film_percent": 16, "width_of_hyperbolic_range_eV": 0.0, "absorption_of_a_small_sphere_in_water_um2_per_um3": {"400 to 700 nm": 10, "700 to 1350 nm": 3.9}, "mean_interband_ε2_from_800_to_2500_nm": 33}, "structure": {"cell": {"a": 6.224, "c": 3.663}, "sites": [["Ti", "3f", 0.4173, 0, 0], ["Ru", "3g", 0.7489, 0, 0.5], ["P", "1a", 0, 0, 0], ["P", "2d", "1/3", "2/3", 0.5]], "relaxed_in": "r²SCAN", "starting_structure": "a calculated one from the Materials Project"}, "ground_state": {"method": "r²SCAN", "program": "dft", "energy_above_hull_meV_per_atom": 12, "magnetic_order": "none"}, "notes_on_the_results": {"notes": ["The free electrons' plasma energy is 2.67 eV (1.9 across c and 3.7 along c). The plasmon is given for light polarised along c, where the crystal conducts best. That polarisation's ε₁ first rises through zero at 0.74 eV, but with an ε₂ of 32 that is too damped to count as a plasmon. The lowest zero that is sharp, or has little loss, is the plasmon at 22.39 eV.", "For light polarised along c, the ε₂ of the transitions between bands is already over 1 at 0.3 eV, the lowest energy that is looked at, so no onset is given. A clear window, in which it stays under 1 just above the plasmon, is looked for only where the plasmon lies under 5 eV.", "At 633 nm, depending on the polarisation, it reflects 56% across c and 51% along c, a contrast of 5 points.", "The absorption of a small sphere of it in water has no strong, clear peak between 0.5 and 5 eV, but rises to 54 μm² per μm³ by 5 eV. The sphere's plasmon needs ε₁ near −3.5 and a small ε₂.", "From 3.25 eV to 3.89 eV, ε₁ is negative for one polarisation and positive for another, and that is the widest of several such stretches. But to count as hyperbolic it has to be larger in size than ε₂ in both, and no such range is 0.05 eV wide. Within that stretch it comes nearest at 3.68 eV, where ε is −4.2 + 15i across c and 2.4 + 16i along c.", "The remaining notes are on the crystal's structure and ground state.", "The crystal lies 12 meV per atom above another structure of this formula, one built by analogy with a form of TiFeP, in space group Pnma."]}, "run_times": {"this_property": ["r²SCAN single point with independent-particle optics (9 atoms, 588 k-points, 69 empty bands): 11 min on 4 vCPUs (AMD EPYC)."]}}